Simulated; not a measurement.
{"formula": "Pd3Zn2", "space_group": "P4/mmm", "property": "plasma frequency and Fermi velocity", "method": {"name": "r²SCAN", "program": "The DFT code and BoltzTraP2 26.3.1", "known_error": "In our tests on 28 metals, its plasma frequencies missed the measured ones by 13% in the median and were mostly too high, most of all in the magnets Fe and FeSn, at 1.7 and 2.6 times the measured."}, "notes": ["BoltzTraP2 interpolated the bands from 162 irreducible k-points. The sums over the Fermi surface are at 300 K, without spin–orbit coupling. The plasma frequency is Drude's, unscreened. All electrons are taken to have one mean free path λ, which isn't calculated. Correlations that make electrons heavier are left out."], "structure": {"cell": {"a": 2.888, "c": 16.95}, "sites": [["Pd", "1a", 0, 0, 0], ["Pd", "1d", 0.5, 0.5, 0.5], ["Pd", "2g", 0, 0, 0.1967], ["Pd", "2g", 0, 0, 0.388], ["Zn", "2h", 0.5, 0.5, 0.0989], ["Zn", "2h", 0.5, 0.5, 0.2963]], "relaxed_in": "r²SCAN", "starting_structure": "a calculated one from the Alexandria database"}, "values": {"plasma_frequency_eV": 6.19, "rms_fermi_velocity_1e5_m_per_s": 8.72, "resistivity_times_mean_free_path_1e-16_ohm_m2": 11.7, "lowest_plasma_frequency_eV": 6.07, "highest_plasma_frequency_eV": 6.44, "resistivity_times_mean_free_path_along_best_axis_1e-16_ohm_m2": 11.4, "resistivity_times_mean_free_path_along_worst_axis_1e-16_ohm_m2": 12.3}, "ground_state": {"method": "r²SCAN", "program": "dft", "energy_above_hull_meV_per_atom": 27, "magnetic_order": "none"}, "notes_on_the_results": {"notes": ["The plasma frequency is 6.07 eV in the ab plane and 6.44 along c, with a root mean square of 6.19. On their own k-mesh, these sums have 0.27 states per eV and atom at the Fermi level.", "The resistivity times λ is 11.4 × 10⁻¹⁶ Ω m² in the ab plane and 12.3 along c, with a harmonic mean of 11.7."]}, "run_times": {"this_property": ["r²SCAN single point with band energies (10 atoms, 392 k-points, bands at 70 k-points): 24 s on 4 vCPUs (AMD EPYC).", "r²SCAN single point with band energies, 2 runs (10 atoms, 392 k-points): 11 s (bands at 162 k-points) and 19 s (bands at 320 k-points) on 16 vCPUs (AMD EPYC).", "BoltzTraP2, band interpolation and Boltzmann transport, 2 runs (10 atoms, 10 bands): 17 s (162 irreducible k-points) and 18 s (70 irreducible k-points) on 4 vCPUs (AMD EPYC).", "Together these used 12 vCPU-minutes."]}}